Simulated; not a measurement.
{"formula": "Mg4Rh2AlSi", "space_group": "P-6m2", "property": "orbital make-up of the electronic states", "method": {"name": "r²SCAN, with Löwdin's projections of the states", "program": "our DFT code", "known_error": "In our tests on 61 crystals, our DFT code and VASP agreed within 0.05 eV on a centre and 1 point on a share nine times in ten, but another choice of orbitals often changes a share by 10 to 60% of itself, and typically moves a centre by 0.1 eV, or by 0.3 for an early metal's d and 0.7 for a metal's p."}, "notes": ["Our DFT code projects the states on free atoms' orbitals, made orthogonal by Löwdin's method, and our own script averages over energy, so counts and shares are approximate.", "A shell's centre is the mean energy of the middle 80% of its filled states, over all its element's atoms, and its marks are the means around their 10% and 90% points. Its count includes its share of the bonds, so a formally empty shell has one too.", "Energies are from the Fermi level, and states are counted down to −12 eV, or −17 for Al 3p and Si 3p. A shell may have gaps between its marks, so its centre is a mean and needn't be a level. Weight in a distant band can pull a mark far out, and the centre too.", "Densities of states are of both spins, and are converged to about 5%, except beside narrow peaks and in dips. Those at the Fermi level are averaged over about 0.1 eV, so beside a steep edge they take in its tail.", "The rest of the states lies in shells that aren't named, such as most elements' outer s, or in no orbital, as between the atoms. Most metals' empty p shells aren't projected on, so their neighbours' counts and shares take in part of that weight."], "structure": {"cell": {"a": 4.209, "c": 8.942}, "sites": [["Mg", "2g", 0, 0, 0.3346], ["Mg", "2h", "1/3", "2/3", 0.1685], ["Rh", "1a", 0, 0, 0], ["Rh", "1d", "1/3", "2/3", 0.5], ["Al", "1e", "2/3", "1/3", 0], ["Si", "1f", "2/3", "1/3", 0.5]], "relaxed_in": "r²SCAN", "starting_structure": "a calculated one from the Open Quantum Materials Database"}, "values": {"filled_shells": {"Rh 4d": {"electrons_per_atom": 8.7, "centre_eV": -2.68, "lower_mark_eV": -4.3, "upper_mark_eV": -1.3}, "Al 3p": {"electrons_per_atom": 2.7, "centre_eV": -2.87, "lower_mark_eV": -5.2, "upper_mark_eV": -0.4}, "Si 3p": {"electrons_per_atom": 3.5, "centre_eV": -3.22, "lower_mark_eV": -5.3, "upper_mark_eV": -0.5}}, "states_at_the_fermi_level_per_eV_per_atom": 0.34, "mean_states_per_eV_per_atom_in_ranges_from_the_fermi_level": {"−1.5 to 0 eV": 0.47, "−0.3 to 0 eV": 0.46, "0 to 0.3 eV": 0.29, "0 to 1.5 eV": 0.21}, "shares_at_the_fermi_level_percent": {"Rh 4d": 24, "Al 3p": 22, "Si 3p": 19, "the rest": 35}, "states_at_the_fermi_level_per_eV_per_atom_of_its_element": {"Rh 4d": 0.33, "Al 3p": 0.62, "Si 3p": 0.51}}, "ground_state": {"method": "r²SCAN", "program": "our DFT code", "energy_above_hull_meV_per_atom": 46, "magnetic_order": "none"}, "notes_on_the_results": {"notes": ["Within 1.5 eV of the Fermi level the density of states, per eV and atom and averaged over about 0.1 eV, is highest (0.55) at −1.00 eV. Within 1.5 eV of the Fermi level it is lowest (0.18) at +0.75 eV."]}, "run_times": {"this_property": ["Our DFT code, r²SCAN single point with density of states (8 atoms, 400 k-points, 2,592-point k-mesh for the density of states): 49 s on 4 vCPUs (AMD EPYC)."]}}